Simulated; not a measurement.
{"formula": "Cu3Sn", "space_group": "Cmcm", "property": "relaxed structure and ground state", "method": {"name": "PBE", "program": "VASP 6.6.1", "in_general": "The crystal is relaxed with density functional theory in VASP, a plane-wave PAW code, using PBE, a GGA functional, with spin. DFT starts from a learned potential's guess (PET-MAD or PET-OMat) where that lies near the starting structure, and from the starting structure too where the guess goes far. A few collinear magnetic orders are tried wherever a moment survives, and the relaxation keeps the starting symmetry unless such an order lowers it. All this is at 0 K, for perfectly ordered crystals, without zero-point energy, spin–orbit coupling, a Hubbard U or long-range dispersion forces. VASP gives the energies, forces and stresses, and our own optimiser moves the atoms and the cell, with the stress corrected for the finite cutoff."}, "values": {"volume_Å3_per_atom": 14.63, "density_g_per_cm3": 8.78, "formation_energy_eV_per_atom": 0.006, "band_gap_eV": 0.0, "magnetic_order": "none"}, "structure": {"cell": {"a": 5.567, "b": 48.707, "c": 4.317}, "sites": [["Cu", "4c", 0, 0.0301, 0.25], ["Cu", "4c", 0, 0.1291, 0.25], ["Cu", "4c", 0, 0.2293, 0.25], ["Cu", "4c", 0, 0.3295, 0.25], ["Cu", "4c", 0, 0.4303, 0.25], ["Cu", "8g", 0.2369, 0.9845, 0.25], ["Cu", "8g", 0.2435, 0.5845, 0.25], ["Cu", "8g", 0.2456, 0.6846, 0.25], ["Cu", "8g", 0.2459, 0.7847, 0.25], ["Cu", "8g", 0.2478, 0.8846, 0.25], ["Sn", "4c", 0, 0.5342, 0.25], ["Sn", "4c", 0, 0.6346, 0.25], ["Sn", "4c", 0, 0.7346, 0.25], ["Sn", "4c", 0, 0.8346, 0.25], ["Sn", "4c", 0, 0.9339, 0.25]], "relaxed_in": "PBE", "starting_structure": "a measured one from the Crystallography Open Database", "before_relaxation": {"space_group": "Cmcm", "cell": {"a": 5.52, "b": 47.79, "c": 4.333}, "sites": [["Cu", "4c", 0, 0.0309, 0.25], ["Cu", "4c", 0, 0.1304, 0.25], ["Cu", "4c", 0, 0.2308, 0.25], ["Cu", "4c", 0, 0.3308, 0.25], ["Cu", "4c", 0, 0.4314, 0.25], ["Cu", "8g", 0.2385, 0.984, 0.25], ["Cu", "8g", 0.2466, 0.5841, 0.25], ["Cu", "8g", 0.2474, 0.6843, 0.25], ["Cu", "8g", 0.248, 0.784, 0.25], ["Cu", "8g", 0.2489, 0.8838, 0.25], ["Sn", "4c", 0, 0.5338, 0.25], ["Sn", "4c", 0, 0.6338, 0.25], ["Sn", "4c", 0, 0.7339, 0.25], ["Sn", "4c", 0, 0.8337, 0.25], ["Sn", "4c", 0, 0.9332, 0.25]]}}, "measured": ["Measured at 293 K: a = 5.520 Å, b = 47.790 Å and c = 4.333 Å (Müller and Lidin, Acta Crystallographica B, 2014; COD 2310774). The relaxed volume is 2.4% larger. In the measured cell, the relaxed fractional coordinates put every atom within 0.08 Å of its measured place."], "notes_on_the_results": {"notes": ["Relaxed Cu₃Sn: space group Cmcm, 40 atoms in the primitive cell, 14.63 Å³ per atom, 8.78 g/cm³", "Neighbours: Cu1, Cu2, Cu3, Cu4 and Cu5 have 8 Cu (6 at 2.58 to 2.65 and 2 at 3.01 to 3.05 Å) and 4 Sn at 2.77 to 2.80 Å [anticuboctahedron]. Cu6, Cu7, Cu8, Cu9 and Cu10 have 8 Cu at 2.58 to 3.05 Å and 4 Sn at 2.74 to 2.83 Å [anticuboctahedron]. Sn1, Sn2, Sn3, Sn4 and Sn5 have 12 Cu at 2.74 to 2.83 Å [anticuboctahedron]. The shortest Sn–Sn distance is 3.83 Å.", "Formation energy: 0.006 eV per atom, from fcc Cu (space group Fm-3m) and grey Sn (space group Fd-3m).", "Magnetism: no moments. No lower state came from starting with parallel spins.", "Band gap (PBE): none, so it is a metal. The density of states at the Fermi level, averaged over about 0.1 eV, is 0.27 per eV per atom."]}, "run_times": {"this_calculation": ["The learned potential PET-MAD, first guess at the structure, which DFT may not use (40 atoms): 15 s on 4 vCPUs (Intel Xeon).", "VASP, PBE single point, 4 runs (40 atoms): from 9.9 min (56 k-points, light settings) to 21 min (56 k-points, spin-polarised, light settings) on 32 vCPUs (AMD EPYC), summing to 59 min.", "The learned potential PET-OMat, finite-difference Hessian to precondition DFT's relaxation, 2 runs (40 atoms): 10 to 12 s each on 4 vCPUs.", "VASP, PBE relaxation, 2 runs (40 atoms): 52 min (84 k-points, 3 steps) and 57 min (49 k-points, 6 steps) on 32 vCPUs (AMD EPYC).", "VASP, PBE single point with band energies (40 atoms, 84 k-points, bands at 56 k-points): 50 min on 32 vCPUs (AMD EPYC).", "Together these used 117 vCPU-hours."]}}